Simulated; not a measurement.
{"formula": "Ba4Nb3O10", "space_group": "I4/mmm", "property": "orbital make-up of the electronic states", "method": {"name": "r²SCAN, with Löwdin's projections of the states", "program": "our DFT code", "known_error": "In our tests on 61 crystals, our DFT code and VASP agreed within 0.05 eV on a centre and 1 point on a share nine times in ten, but another choice of orbitals often changes a share by 10 to 60% of itself, and typically moves a centre by 0.1 eV, or by 0.3 for an early metal's d and 0.7 for a metal's p."}, "notes": ["Our DFT code projects the states on free atoms' orbitals, made orthogonal by Löwdin's method, and our own script averages over energy, so counts and shares are approximate.", "A shell's centre is the mean energy of the middle 80% of its filled states, over all its element's atoms, and its marks are the means around their 10% and 90% points. Its count includes its share of the bonds, so a formally empty shell has one too.", "What a shell has below the lowest energy that is counted, as in the 2s bands of N, O and F, is left out, so its count can be short.", "Energies are from the Fermi level, and states are counted down to −12 eV, or −17 for Ba 5p. A shell may have gaps between its marks, so its centre is a mean and needn't be a level. Weight in a distant band can pull a mark far out, and the centre too.", "Densities of states are of both spins, and are converged to about 5%, except beside narrow peaks and in dips. Those at the Fermi level are averaged over about 0.1 eV, so beside a steep edge they take in its tail.", "The rest of the states lies in shells that aren't named, such as most elements' outer s, or in no orbital, as between the atoms. Most metals' empty p shells aren't projected on, so their neighbours' counts and shares take in part of that weight.", "The empty d shell of Ba is projected on for the shares, and not for the counts.", "The d shell of Ba is wide enough to take in part of the neighbours' states, so its weight at the Fermi level can be too high.", "These states are calculated without spin–orbit coupling, which would split Ba 5p."], "values": {"filled_shells": {"Ba 5p": {"electrons_per_atom": 5.9, "centre_eV": -14.19, "lower_mark_eV": -14.5, "upper_mark_eV": -12.9}, "Nb 4d": {"electrons_per_atom": 2.9, "centre_eV": -5.19, "lower_mark_eV": -7.9, "upper_mark_eV": -0.3}, "O 2p": {"electrons_per_atom": 5.0, "centre_eV": -5.63, "lower_mark_eV": -7.5, "upper_mark_eV": -4.3}}, "states_at_the_fermi_level_per_eV_per_atom": 0.26, "mean_states_per_eV_per_atom_in_ranges_from_the_fermi_level": {"−1.5 to 0 eV": 0.12, "−0.3 to 0 eV": 0.18, "0 to 0.3 eV": 0.35, "0 to 1.5 eV": 0.49}, "shares_at_the_fermi_level_percent": {"Nb 4d": 75, "O 2p": 14, "Ba 5d": 9, "the rest": 2}, "states_at_the_fermi_level_per_eV_per_atom_of_its_element": {"Ba 5d": 0.099, "Nb 4d": 1.08, "O 2p": 0.061}}, "structure": {"cell": {"a": 4.107, "c": 29.717}, "sites": [["Ba", "4e", 0, 0, 0.2972], ["Ba", "4e", 0, 0, 0.432], ["Nb", "2a", 0, 0, 0], ["Nb", "4e", 0, 0, 0.1379], ["O", "4c", 0, 0.5, 0], ["O", "4e", 0, 0, 0.0696], ["O", "4e", 0, 0, 0.2067], ["O", "8g", 0, 0.5, 0.138]], "relaxed_in": "r²SCAN", "starting_structure": "a calculated one from the Alexandria database"}, "ground_state": {"method": "r²SCAN", "program": "our DFT code", "energy_above_hull_meV_per_atom": 0, "magnetic_order": "none"}, "notes_on_the_results": {"notes": ["Within 1.5 eV of the Fermi level the density of states, per eV and atom and averaged over about 0.1 eV, is highest (0.80) at +1.10 eV. Unaveraged, it is under 0.002, as in a gap or a very light band, from about −3.93 to −1.28 eV."]}, "run_times": {"this_property": ["Our DFT code, r²SCAN single point with density of states, 2 runs (17 atoms, 9×9×9 k-mesh, 16×16×16 k-mesh for the density of states): 39 to 49 s each on 16 vCPUs (AMD EPYC).", "Of these, the runs added for the analysis of the shells (methods run: r²SCAN) used 13 vCPU-minutes.", "Of these, the runs added for the analysis of the Fermi level (methods run: r²SCAN) used 10 vCPU-minutes.", "A calculation may also rest on runs that weren't added for it."]}}